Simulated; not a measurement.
{"formula": "Mn3Cr2Si3O12", "space_group": "Ia-3d", "property": "surface energy and band edges", "of": {"face": "(1 1 0)", "terminations": ["O, with O at 0.15 Å and MnSiO at 0.30 Å beneath it as cut", "O, with 2 Cr at 0.12 Å beneath it as cut"]}, "method": {"name": "r²SCAN+U (U = 1.7 eV on Mn and 1 eV on Cr) on a slab", "program": "dft"}, "notes": ["The cut breaks 12.2 Mn–O (2.28 to 2.41 Å), 10.2 Cr–O (1.98 Å) and 2.0 Si–O (1.64 Å) bonds per nm², for the two new faces together.", "The slab's two sides differ, so its energy and stress are their means, and any pair of numbers is in the order of the terminations.", "With a U, the d or f electrons at a face may have several states, and no other was sought.", "The slab is bare and stoichiometric. A learned potential (PET-OMat) chose its cut.", "The remaining notes are on the crystal's structure and ground state.", "In our tests on oxides, the gap in r²SCAN with a U missed measured ones by 0.5 eV on average, and was about as often too wide as too narrow.", "r²SCAN+U can choose the wrong magnetic order, or give one to a crystal that really has none."], "caution": "Some of these results are doubtful; see the notes after them.", "structure": {"cell": {"a": 11.782}, "sites": [["Mn", "24c", 0.125, 0, 0.25], ["Cr", "16a", 0, 0, 0], ["Si", "24d", 0.375, 0, 0.25], ["O", "96h", 0.036, 0.0509, 0.6558]], "relaxed_in": "r²SCAN+U (U = 1.7 eV on Mn and 1 eV on Cr)", "starting_structure": "a calculated one from the Materials Project", "slab": {"atoms": 240, "thickness_A": 25.0, "surface_cell": {"a": 10.2, "b": 10.2, "gamma": 109.5}}}, "values": {"mean_surface_energy_J_per_m2": null, "ionisation_energy_eV": null, "electron_affinity_eV": null}, "ground_state": {"method": "r²SCAN+U", "program": "dft", "energy_above_hull_meV_per_atom": 14, "magnetic_order": "ferromagnetic"}, "notes_on_the_results": {"notes": ["As cut, the slab has an electric field inside, from a polar cut or from charge that passes between its sides, and it wasn't relaxed. Another termination of this face needn't have one. Such a field tilts a slab's levels, and makes its energy depend on its thickness. So its figures are unreliable, and none is given as a value."], "on_the_method": {"known_error": "None applies, since it gives no value."}}, "run_times": {"this_property": ["The learned potential PET-OMat, first guess at the structure, which DFT may not use (80 atoms): 10 s on 4 vCPUs (AMD EPYC).", "The learned potential PET-OMat, screening and relaxations of candidate slabs, 4 runs: from 10 s (at most 96 atoms) to 11 min (at most 200 atoms, 2 faces) on 16 vCPUs (Intel Xeon), summing to 18 min.", "r²SCAN+U single point, 12 runs (spin-polarised): from 22 s (80 atoms, 20 k-points) to 21 min (240 atoms, 9 k-points, cell with vacuum) on 16 vCPUs, summing to 74 min.", "r²SCAN+U single point, 2 runs (240 atoms, 36 k-points, spin-polarised, cell with vacuum): 14 to 36 min each on 32 vCPUs.", "r²SCAN+U relaxation in a fixed cell (160 atoms, 4 k-points, spin-polarised, cell with vacuum, 18 steps): 17 min on 16 vCPUs (Intel Xeon).", "r²SCAN+U relaxation in a fixed cell (240 atoms, 9 k-points, spin-polarised, cell with vacuum, 7 steps): 17 min on 32 vCPUs (Intel Xeon).", "r²SCAN+U single point with band energies, 2 runs (spin-polarised): 38 s (80 atoms, 2×2×2 k-mesh, bands at 1 k-point) and 37 min (240 atoms, 9 k-points, bands at 14 k-points, cell with vacuum) on 16 vCPUs (Intel Xeon).", "HSE06 single point (80 atoms, 2×2×2 k-mesh, spin-polarised): 48 s on 32 vCPUs (AMD EPYC).", "HSE06 single point (160 atoms, 4 k-points, spin-polarised, cell with vacuum): 31 min on 16 vCPUs (Intel Xeon).", "Together these used 84 vCPU-hours.", "These runs were for 4 cuts of its faces together."]}}